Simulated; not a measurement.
{"formula": "LaSc(BO3)2", "space_group": "R-3", "property": "band gap under pressure", "method": {"name": "r²SCAN, from cells of slightly less and more volume with the shape and atoms relaxed, at 0 K", "program": "dft", "known_error": "In our tests of r²SCAN on nine mostly stiff crystals without moments, the gap's dE/d ln V was on average 1.0 eV from the measured one and its dE/dP 7 meV per GPa, though a soft crystal's error per GPa can be many times that."}, "notes": ["The remaining notes are on the crystal's structure and ground state.", "The gap in r²SCAN is typically 20 to 30% too narrow, by our tests."], "caution": "Some of these results are doubtful; see the notes after them.", "values": {"gap_slope_with_pressure_meV_per_GPa": 44.7, "gap_slope_with_log_volume_eV": -6.12, "least_direct_gap_slope_with_log_volume_eV": null, "hydrostatic_bulk_modulus_GPa": 137}, "structure": {"cell": {"a": 4.978, "c": 16.524}, "sites": [["La", "3a", 0, 0, 0], ["Sc", "3b", 0, 0, 0.5], ["B", "6c", 0, 0, 0.2413], ["O", "18f", 0.0379, 0.4145, 0.9101]], "relaxed_in": "r²SCAN", "starting_structure": "a calculated one, made by putting other elements into a structure from the Materials Project or the Crystallography Open Database and relaxing it with the learned potential PET-OMat"}, "ground_state": {"method": "r²SCAN", "program": "dft", "energy_above_hull_meV_per_atom": 16, "band_gap_eV": 5.24, "magnetic_order": "none"}, "notes_on_the_results": {"notes": ["With 2% less and more volume (steps of 0.02 in ln V), and the shape and atoms relaxed, the pressure changes by +2.84 and −2.64 GPa, which is a bulk modulus of 137 GPa. Each 1% of volume changes a by 0.18% and c by 0.65%.", "The r²SCAN gap changes by +119 meV when squeezed and by −125 meV when stretched, so dE/d ln V is −6.12 eV and dE/dP is 44.7 meV per GPa.", "The least direct gap changes by +78 meV when squeezed and by −116 meV when stretched. Those make no single slope. The squeezed side alone gives a dE/d ln V of −3.88 eV and the stretched side −5.80, and neither counts as a result."]}, "run_times": {"this_property": ["r²SCAN relaxation in a fixed cell, 5 runs (10 atoms, 400 k-points): from 5 s (1 step) to 13 s (5 steps) on 16 vCPUs (AMD EPYC), summing to 43 s.", "r²SCAN single point with band energies, 3 runs (10 atoms, 81 k-points, bands at 50 k-points): 7 to 8 s each on 4 vCPUs (AMD EPYC), summing to 23 s.", "Together these used 13 vCPU-minutes."]}}